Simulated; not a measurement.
{"formula": "Mo2Pd3", "space_group": "I4/mmm", "property": "orbital make-up of the electronic states", "method": {"name": "r²SCAN, with Löwdin's projections of the states", "program": "our DFT code", "known_error": "In our tests on 61 crystals, our DFT code and VASP agreed within 0.05 eV on a centre and 1 point on a share nine times in ten, but another choice of orbitals often changes a share by 10 to 60% of itself, and typically moves a centre by 0.1 eV, or by 0.3 for an early metal's d and 0.7 for a metal's p."}, "notes": ["Our DFT code projects the states on free atoms' orbitals, made orthogonal by Löwdin's method, and our own script averages over energy, so counts and shares are approximate.", "A shell's centre is the mean energy of the middle 80% of its filled states, over all its element's atoms, and its marks are the means around their 10% and 90% points. Its count includes its share of the bonds, so a formally empty shell has one too.", "Energies are from the Fermi level, and states are counted down to −12 eV, or −17 for Mo 4d. A shell may have gaps between its marks, so its centre is a mean and needn't be a level. Weight in a distant band can pull a mark far out, and the centre too.", "Densities of states are of both spins, and are converged to about 5%, except beside narrow peaks and in dips. Those at the Fermi level are averaged over about 0.1 eV, so beside a steep edge they take in its tail.", "The rest of the states lies in shells that aren't named, such as most elements' outer s, or in no orbital, as between the atoms. Most metals' empty p shells aren't projected on, so their neighbours' counts and shares take in part of that weight."], "caution": "The crystal's structure or ground state is in some doubt; see the notes after the results.", "values": {"filled_shells": {"Mo 4d": {"electrons_per_atom": 5.2, "centre_eV": -2.73, "lower_mark_eV": -5.4, "upper_mark_eV": -0.5}, "Pd 4d": {"electrons_per_atom": 9.2, "centre_eV": -3.56, "lower_mark_eV": -5.4, "upper_mark_eV": -1.4}}, "states_at_the_fermi_level_per_eV_per_atom": 0.95, "mean_states_per_eV_per_atom_in_ranges_from_the_fermi_level": {"−1.5 to 0 eV": 0.86, "−0.3 to 0 eV": 0.79, "0 to 0.3 eV": 0.84, "0 to 1.5 eV": 0.8}, "shares_at_the_fermi_level_percent": {"Mo 4d": 56, "Pd 4d": 34, "the rest": 10}, "states_at_the_fermi_level_per_eV_per_atom_of_its_element": {"Mo 4d": 1.33, "Pd 4d": 0.53}}, "structure": {"cell": {"a": 2.733, "c": 20.028}, "sites": [["Mo", "4e", 0, 0, 0.3987], ["Pd", "2a", 0, 0, 0], ["Pd", "4e", 0, 0, 0.1978]], "relaxed_in": "r²SCAN", "starting_structure": "a calculated one from the Alexandria database"}, "ground_state": {"method": "r²SCAN", "program": "our DFT code", "energy_above_hull_meV_per_atom": 55, "magnetic_order": "antiferromagnetic", "kind_of_order_is_decided_in_this_method": false}, "notes_on_the_results": {"notes": ["Within 1.5 eV of the Fermi level the density of states, per eV and atom and averaged over about 0.1 eV, is highest (1.45) at the lower end of that range. Within 1.5 eV of the Fermi level it is lowest (0.64) at +0.35 eV.", "The remaining notes are on the crystal's structure and ground state.", "The magnetic order is undecided, since the lowest states are too close to rank with confidence. DFT often gives a metal weak moments that the real one lacks, so this one's may not be real."]}, "run_times": {"this_property": ["Our DFT code, r²SCAN single point with density of states, 3 runs (10 atoms, 17×17×17 k-mesh for the density of states, spin-polarised): from 81 s (9×9×9 k-mesh) to 4.2 min (14×14×14 k-mesh) on 16 vCPUs (AMD EPYC), summing to 8.0 min."]}}